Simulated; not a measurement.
{"formula": "Sr2AgO2F2", "space_group": "I4/mmm", "property": "electric field gradients and quadrupole couplings", "method": {"name": "r²SCAN", "program": "dft", "known_error": "In our tests on 74 crystals, 83 quadrupole couplings of various elements lay typically 10% from the measured ones, and within 25% four times in five, though small ones can be far off."}, "notes": ["The gradients are for atoms at rest. Vzz is the tensor's principal value of largest size. A coupling is the size of eQVzz/h, for the isotope's tabulated quadrupole moment Q (Stone, IAEA, INDC(NDS)-0833, 2021)."], "caution": "Some of these results are doubtful; see the notes after them.", "values": {"sites": {"Ag": {"Vzz_1e21_V_per_m2": 13.2, "asymmetry": 0.0}, "Sr": {"Vzz_1e21_V_per_m2": 0.07, "asymmetry": 0.0, "isotope": "87Sr", "quadrupole_coupling_size_MHz": 0.48, "highest_NQR_line_MHz": 0.08}, "O": {"Vzz_1e21_V_per_m2": 15.2, "asymmetry": 0.1, "Vzz_axis": "at right angles to c (towards a neighbouring Ag)", "isotope": "17O", "quadrupole_coupling_size_MHz": 9.4, "highest_NQR_line_MHz": 2.81}, "F": {"Vzz_1e21_V_per_m2": -0.17, "asymmetry": 0.0}}}, "structure": {"cell": {"a": 4.173, "c": 12.455}, "sites": [["Ag", "2a", 0, 0, 0], ["Sr", "4e", 0, 0, 0.3634], ["O", "4c", 0, 0.5, 0], ["F", "4d", 0, 0.5, 0.25]], "relaxed_in": "r²SCAN", "starting_structure": "a calculated one, made by putting other elements into a structure from the Materials Project or the Crystallography Open Database and relaxing it with the learned potential PET-OMat"}, "ground_state": {"method": "r²SCAN", "program": "dft", "energy_above_hull_meV_per_atom": 11, "magnetic_order": "none"}, "notes_on_the_results": {"notes": ["Among the atoms of O, Vzz lies along 2 different directions.", "By Löwdin's projections, O's p orbital along the axis of Vzz holds 1.44 electrons, and the two across it 1.79 each on average. These counts move charge from anions to cations, so they compare only between sites with like neighbours, and to about 0.03 electron. In our tests such counts followed large changes of a gradient, but not always those of about 10%.", "At Ag, Sr and F, a coarser mesh of k-points may change the gradient by up to a quarter, or by 0.04 × 10²¹ V/m² where it is small.", "The remaining notes are on the crystal's structure and ground state.", "By the formula's charges, there are holes on its Ag or its anions, which r²SCAN may spread too far. So the real crystal may have moments or a gap, as most other salts with such holes do in our calculations."]}, "run_times": {"this_property": ["r²SCAN single point with electric field gradients (7 atoms, 4,000 k-points): 8 s on 16 vCPUs (AMD EPYC).", "r²SCAN single point with electric field gradients (7 atoms, 1,728 k-points): 14 s on 4 vCPUs (AMD EPYC).", "r²SCAN single point (7 atoms, 800 k-points): 11 s on 4 vCPUs (AMD EPYC).", "Together these used 3.8 vCPU-minutes."]}}